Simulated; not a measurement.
{"formula": "Mn2Cr13S20", "space_group": "P-1", "property": "magnetic ground state among collinear orders", "method": {"name": "r²SCAN", "program": "dft", "known_error": "On metals of V to Ni other than oxides and halides in our tests, it told rightly whether a magnet has a net moment or is an antiferromagnet in 82 of 96, made strong magnets' net moments 14% too large on average, and gave moments to 13 of 22 that have no magnetic order. Its competing phases and elements may have used any of our builds. Put on one zero, their energies agreed within 0.13 meV per atom in nine of ten, but about one magnetic run in fifty ended in another state."}, "notes": ["The moments are spins alone, and a site's is that within a sphere whose radius is about 0.4 of its atom's shortest bond.", "A label such as Cr1 counts that element's sites, in the structure's order.", "Plain r²SCAN's moments in the antiferromagnetic metals that we tested were about right where the measured ones are large, but 1 to 2 μB too high where those are about 2 μB or less. Plain r²SCAN also gives moments, small or large, to many metals that have no magnetic order.", "r²SCAN's large moments on Cr made several metals' volumes over 5% too large in our tests."], "caution": "Some of these results are doubtful; see the notes after them.", "values": {"magnetic_order": "antiferromagnetic", "kind_of_order_is_decided_in_this_method": false, "net_moment_μB_per_formula_unit": 0.0, "site_moments_μB": {"Mn": [4.15, -4.15], "Cr1": [3.22, -3.22], "Cr2": [2.65, -2.65], "Cr3": [2.55, -2.55], "Cr4": [2.69, -2.69], "Cr5": [2.63, -2.63], "Cr6": [3.21, -3.21], "Cr7": [2.75, -2.75], "S2": [0.05, -0.05], "S3": [0.08, -0.08], "S7": [0.08, -0.08], "S8": [0.04, -0.04], "S9": [0.04, -0.04], "S10": [0.05, -0.05]}, "list_of_orders": [{"order": "Cr opposed to Mn (spins opposed in all of the Cr7–Mn pairs at 3.02 Å, none of the Cr3–Cr6 pairs at 3.03 Å, none of the Cr5–Cr6 pairs at 3.03 Å, none of the Cr5–Cr5 pairs at 3.37 Å, none of the Cr1–Cr2 pairs at 4.41 Å, none of the Cr1–Cr3 pairs at 4.41 Å and none of the Cr5–Cr6 pairs at 4.61 Å)", "energy_meV_per_magnetic_atom": -27}, {"order": "spins opposed in all of the Cr7–Mn pairs at 3.02 Å, all of the Cr3–Cr6 pairs at 3.03 Å, none of the Cr5–Cr6 pairs at 3.03 Å, none of the Cr5–Cr5 pairs at 3.37 Å, none of the Cr1–Cr2 pairs at 4.41 Å, all of the Cr1–Cr3 pairs at 4.41 Å and none of the Cr5–Cr6 pairs at 4.61 Å", "energy_meV_per_magnetic_atom": -23}, {"order": "spins opposed in all of the Cr7–Mn pairs at 3.02 Å, none of the Cr3–Cr6 pairs at 3.03 Å, all of the Cr5–Cr6 pairs at 3.03 Å, none of the Cr5–Cr5 pairs at 3.37 Å, none of the Cr1–Cr2 pairs at 4.41 Å, none of the Cr1–Cr3 pairs at 4.41 Å and all of the Cr5–Cr6 pairs at 4.61 Å", "energy_meV_per_magnetic_atom": -21}, {"order": "the ground state's order (spins opposed in all of the Cr7–Mn pairs at 3.02 Å, all of the Cr3–Cr6 pairs at 3.03 Å, all of the Cr5–Cr6 pairs at 3.03 Å, all of the Cr5–Cr5 pairs at 3.37 Å, all of the Cr1–Cr2 pairs at 4.41 Å, all of the Cr1–Cr3 pairs at 4.41 Å and all of the Cr5–Cr6 pairs at 4.61 Å)", "energy_meV_per_magnetic_atom": -14.4}, {"order": "parallel spins", "energy_meV_per_magnetic_atom": 0}]}, "structure": {"cell": {"a": 8.398, "b": 8.286, "c": 9.141, "alpha": 76.46, "beta": 75.05, "gamma": 87.15}, "sites": [["Mn", "2i", 0.1925, 0.1925, 0.1977], ["Cr", "1a", 0, 0, 0], ["Cr", "2i", 0.0503, 0.5339, 0.8099], ["Cr", "2i", 0.1497, 0.6631, 0.3902], ["Cr", "2i", 0.2571, 0.7289, 0.0092], ["Cr", "2i", 0.3517, 0.8643, 0.5877], ["Cr", "2i", 0.3988, 0.3999, 0.4018], ["Cr", "2i", 0.4498, 0.9341, 0.2129], ["S", "2i", -0.0011, 0.2551, 0.805], ["S", "2i", 0.0944, 0.375, 0.3953], ["S", "2i", 0.1073, 0.825, 0.8055], ["S", "2i", 0.1949, 0.9386, 0.4018], ["S", "2i", 0.2027, 0.4555, 0.9998], ["S", "2i", 0.2974, 0.5725, 0.5924], ["S", "2i", 0.3046, 0.0201, 0.003], ["S", "2i", 0.3931, 0.1424, 0.5994], ["S", "2i", 0.4072, 0.6557, 0.2024], ["S", "2i", 0.501, 0.7707, 0.7913]], "relaxed_in": "r²SCAN", "starting_structure": "a calculated one from the Materials Project"}, "ground_state": {"method": "r²SCAN", "program": "dft", "energy_above_hull_meV_per_atom": 16}, "notes_on_the_results": {"notes": ["By their coarse meshes of k-points, the list's energies can be several meV off.", "The magnetic order is undecided, since the lowest states are too close to rank with confidence. One of them has a net moment of 12.3 μB per formula unit, and the values are for another. Spins are opposed in all of the Cr3–Cr6 pairs at 2.95 Å and in all of the Cr5–Cr6 pairs at 2.96 Å.", "This is the lowest state found from 54 collinear starts. The list's distances and energies, per Mn or Cr atom, are from rougher runs with fewer k-points, on the structure relaxed from parallel spins. With the two compared states relaxed and with the full k-points, this state lies 36 meV per Mn or Cr atom below parallel spins. The order that is lowest in the list ends 4.9 meV per Mn or Cr atom above this one. The list leaves out further states, from −19.2 up.", "This order ends lower than in the list, after a relaxation that strains the crystal by up to 2.0% and shifts atoms by up to 0.10 Å.", "The ground state's bands, in r²SCAN, touch or overlap only slightly, and that functional can close a real gap."]}}